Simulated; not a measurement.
{"formula": "SrMg2P2", "space_group": "P-3m1", "property": "Bader charges", "method": {"name": "r²SCAN, with Bader's analysis of the density", "program": "our DFT code", "known_error": "In our tests on over 100 crystals, our DFT code's and VASP's mean charges of an element differed by 0.01 e in the median, and by about 0.3 e at most, in perchlorates, where our DFT code's match a calculation with all the electrons."}, "notes": ["A Bader charge is not an oxidation state: in a salt it's usually smaller, and in an alloy it also counts how the atoms share the space.", "Our own script averages the atoms' charges, and gives any maximum of the density on a bond between two like atoms of a non-metal or metalloid to those atoms.", "The remaining notes are on the crystal's structure and ground state.", "The gap in r²SCAN is typically 20 to 30% too narrow, by our tests."], "values": {"mean_charges_e": {"Sr": 1.45, "Mg": 1.61, "P": -2.33}, "mean_basin_volumes_Å3": {"Sr": 19.4, "Mg": 6.6, "P": 41.8}}, "structure": {"cell": {"a": 4.298, "c": 7.257}, "sites": [["Sr", "1a", 0, 0, 0], ["Mg", "2d", "1/3", "2/3", 0.3713], ["P", "2d", "1/3", "2/3", 0.7344]], "relaxed_in": "r²SCAN", "starting_structure": "a calculated one, made by putting other elements into a structure from the Materials Project or the Crystallography Open Database and relaxing it with the learned potential PET-OMat"}, "ground_state": {"method": "r²SCAN", "program": "our DFT code", "energy_above_hull_meV_per_atom": 0, "magnetic_order": "none"}, "run_times": {"this_property": ["Our DFT code, r²SCAN single point with Bader charges (5 atoms, 375 k-points): 5 s on 4 vCPUs (AMD EPYC)."]}}